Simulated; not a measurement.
{"formula": "Ti5ZnSb2", "space_group": "I4/mcm", "property": "relaxed structure and formation energy", "method": {"name": "r²SCAN", "program": "dft", "known_error": "On compounds other than oxides and halides in our tests, it missed measured formation enthalpies by 0.06 eV per atom and volumes by 1.6% on average. Its competing phases and elements may have used any of our builds. Put on one zero, their energies agreed within 0.13 meV per atom in nine of ten, but about one magnetic run in fifty ended in another state."}, "notes": ["A learned potential took the relaxation's first steps, and DFT finished it. No distortion of lower symmetry was looked for, except any that an order of spins or orbitals brings, so the crystal may be unstable against one.", "The values with spin–orbit coupling rest on a further run, with no atom moved. All the others leave it out.", "The hull is built from a list of measured and predicted phases of these elements, in the same method. Most of those were relaxed by a learned potential and then loosely by DFT, which in a few left the potential's cell as it was.", "In our tests the cohesive energies of 22 transition metals missed by 0.4 eV per atom on average, and a compound carries its elements' errors in proportion.", "The states at the Fermi level are averaged over about 0.1 eV.", "A label such as Ti1 counts that element's sites, in the structure's order.", "The formation energy is relative to ω-Ti (lower in r²SCAN than its usual form), hcp Zn and rhombohedral Sb.", "Our list of phases has no other structure of this formula, so none was compared."], "structure": {"cell": {"a": 10.426, "c": 5.172}, "sites": [["Ti", "4b", 0, 0.5, 0.25], ["Ti", "16k", 0.075, 0.218, 0], ["Zn", "4a", 0, 0, 0.25], ["Sb", "8h", 0.1639, 0.6639, 0]], "relaxed_in": "r²SCAN", "before_relaxation": {"source": "a calculated one from the Alexandria database", "space_group": "I4/mcm", "cell": {"a": 10.474, "c": 5.184}, "sites": [["Ti", "4b", 0, 0.5, 0.25], ["Ti", "16k", 0.0746, 0.2185, 0], ["Zn", "4a", 0, 0, 0.25], ["Sb", "8h", 0.1643, 0.6643, 0]]}}, "values": {"formation_energy_eV_per_atom": -0.503, "energy_above_hull_meV_per_atom": 0, "cohesive_energy_eV_per_atom": 4.25, "band_gap_eV": 0.0, "states_at_fermi_level_per_eV_per_atom": 0.69, "unenhanced_sommerfeld_coefficient_mJ_per_K2_per_mol_of_atoms": 1.63, "density_g_per_cm3": 6.48, "volume_Å3_per_atom": 17.57, "magnetic_order": "none", "formation_energy_with_spin_orbit_eV_per_atom": -0.502, "band_gap_with_spin_orbit_eV": 0.0, "states_at_fermi_level_with_spin_orbit_per_eV_per_atom": 0.69, "dimensions_of_bonding": 3, "is_polar": false, "nearest_neighbours_Å": {"Ti–Ti": 2.59, "Zn–Zn": 2.59, "Ti–Zn": 2.73, "Ti–Sb": 2.74}, "neighbours": {"Ti1": "10 Ti (2 at 2.59 and 8 at 3.31 Å) and 4 Sb at 2.74 Å", "Ti2": "2 Zn at 2.73 Å, 4 Sb (2 at 2.78 and 2 at 3.01 Å) and 9 Ti at 3.02 to 3.40 Å", "Zn": "2 Zn at 2.59 Å and 8 Ti at 2.73 Å", "Sb": "10 Ti (2 at 2.74, 4 at 2.78 and 4 at 3.01 Å)"}, "shortest_distances_of_other_pairs_Å": {"Sb–Sb": 3.62}, "lowest_mixture_of_other_formulas": [{"formula": "Ti10ZnSb5", "space_group": "I422", "share_of_atoms": 0.667, "formation_energy_eV_per_atom": -0.56, "structure_is_by_analogy": true}, {"formula": "Ti3Sb", "space_group": "Pm-3n", "share_of_atoms": 0.167, "formation_energy_eV_per_atom": -0.444, "structure_is_from": "the Materials Project"}, {"formula": "TiZn", "space_group": "P4/mmm", "share_of_atoms": 0.167, "formation_energy_eV_per_atom": -0.263, "structure_is_by_analogy": true}], "energy_above_that_mixture_meV_per_atom": -11}, "notes_on_the_results": {"notes": ["The relaxed crystal is itself among the listed phases, one from Alexandria.", "No lower state came from starting with parallel or opposed spins."]}, "run_times": {"relaxation_and_ground_state": ["The learned potential PET-MAD, first guess at the structure, which DFT may not use (16 atoms): 15 s on 4 vCPUs (AMD EPYC).", "r²SCAN single point, 11 runs: from 9 s (16 atoms, 160 k-points, light settings) to 69 s (32 atoms, 80 k-points, spin-polarised, light settings) on 4 vCPUs, summing to 6.1 min.", "r²SCAN relaxation (16 atoms, 160 k-points, 5 steps): 20 s on 4 vCPUs (AMD EPYC).", "r²SCAN single point with band energies (16 atoms, 160 k-points, bands at 129 k-points): 38 s on 4 vCPUs (Intel Xeon 6975P-C).", "r²SCAN single point with density of states (16 atoms, 81 k-points, 648-point k-mesh for the density of states): 27 s on 4 vCPUs (Intel Xeon 6975P-C).", "r²SCAN+SOC single point with density of states (16 atoms, 81 k-points, 648-point k-mesh for the density of states): 1.9 min on 4 vCPUs (Intel Xeon 6975P-C).", "Together these used 39 vCPU-minutes."]}}